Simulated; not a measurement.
{"step": "MoOI* → MoO* + I*", "face": "Mo₃Si(110)", "about": "Part of a network of reactions for the thermal atomic layer deposition of Mo3Si on itself. The slab was cut from the crystal at rev-vdW-DF2's lattice (a = 4.891 Å), and is 6.7 Å thick, with its lowest 44% of atoms held and Si outermost. In rev-vdW-DF2 it had the lowest surface energy of 15 endings of 5 low-index faces that aren't polar, each in its smallest cell, at chemical potentials midway between those of the film's equilibria with its two neighbouring solids. In rev-vdW-DF2's tests of this slab with Cl, CO and an adatom, a finer k-mesh than the energies' moved an energy of adsorption by up to 0.008 eV (0.5%), a wider cell (where the site was the same) by 0.005 eV (0.3%), and more held layers by 0.05 eV (3.1%), where the percentages are of those energies' mean size.", "method": "Plane-wave PAW DFT in our DFT code. rev-vdW-DF2 made the structures and vibrations, from starts that learned potentials proposed, and r²SCAN+rVV10, optB88-vdW and RPBE are single points on those structures. optB88-vdW is close kin to rev-vdW-DF2, so their agreement shows little, and RPBE has no dispersion, so it binds large fragments too weakly. A star marks what is adsorbed. Each fragment is alone in its cell on a clean face, where a film that grows is crowded and rough. Energies are electronic, with no zero-point energy unless they say so. The slab is Mo48Si24, with its lowest 32 atoms held, in a cell of 1.35 nm² by 22.5 Å, with a dipole correction. Its k-mesh is 2×2 shifted for structures and 3×3 shifted for energies, which are extrapolated from a Gaussian smearing of 0.2 eV. Each energy had a search for lower electronic states. rev-vdW-DF2's also tested for a magnet, and the other methods have spin only where it found one. Wavenumbers are with the slab held still, so by the reduced mass the stretch of a bond to one of its atoms is too low, by up to about half where that atom is much the lighter. Reactants and products are each at their lowest found, and apart, from runs that aren't among those timed here. Atoms count as bonded within 1.22 times the sum of their covalent radii plus 0.1 Å, and hollows of different stacking aren't told apart.", "search": "The learned potential PET-MAD began 18 scans and 40 guesses with the bonds half made, and refined the lowest, which it also tried at 24 other places. Another learned potential climbed from 32 copies of the lowest tops. DFT tried 3 of the lowest paths, and a lower one may exist. Moves between sites and conformers are taken to be faster than the step. One calculator jumped between all these structures, which is the likely cause of any warning on its trajectory's energy.", "known_errors": ["Against 15 barriers of small molecules on Ru, Rh, Ir and NiAl, derived from measurements (three are those of functionals that match molecular beams, one of them RPBE), the mean absolute error was 0.41 eV (46% of the mean size) in rev-vdW-DF2, 0.50 (55%) in r²SCAN+rVV10, 0.35 (39%) in optB88-vdW and 0.16 (18%) in RPBE. On average rev-vdW-DF2 put the 7 from the gas 0.56 eV (77%) too low, the 5 splittings on the surface 0.29 eV (31%) too low and the 3 recombinations 0.28 eV (22%) too high. In rev-vdW-DF2, 29 differences between them of over 0.2 eV (0.87 on average) were 58% off, and 86% had the right sign. So rev-vdW-DF2 missed our pass mark (0.2 eV and 25%, with differences under 50% off and 85% right in sign). RPBE met it. Trends between faces are barely tested. No measured case had a halogen, a precursor or a large ligand, or was on Mo or a silicide.", "In all 26 whole reactions that were checked against tabulated enthalpies (of metal halides, carbonyls and RuO₄), all four methods put the way from the gaseous precursor to the film too far uphill, by a mean 1.6 to 1.9 eV a molecule (47% to 57% of the mean size). Their spread doesn't show this error, and how it's shared among the steps is unknown.", "A random 162 steps were searched again on PET-MAD alone, about three times as hard and from another seed. In rev-vdW-DF2 its top was over 0.1 eV lower (about 14% of a typical barrier) in 24, and that much higher in 11. Only 10 of the lower ones were converged saddles that lead to the products, and those were at most 0.5 eV lower.", "As a test of the program alone, VASP made r²SCAN+rVV10 single points on the same structures for 1099 steps of smaller fragments without spin. Its barriers differed from our DFT code's by a mean 0.004 eV (0.6% of their mean size), and by at most 0.03."], "outcome": "The top is a saddle that was converged on DFT's forces, with a negative curvature along its mode. DFT relaxations from its two sides gave the structures before and after it. Those could stop at 0.05 eV/Å, so either may be a shelf and no true minimum.", "top_above_the_reactants_eV": {"rev-vdW-DF2": 0.59, "r²SCAN+rVV10": 0.69, "optB88-vdW": 0.57, "RPBE": 0.46, "range": "0.23 eV, 40% of their mean size (0.12 eV without RPBE)"}, "reaction_energy_eV": {"rev-vdW-DF2": 0.58, "r²SCAN+rVV10": 0.69, "optB88-vdW": 0.56, "RPBE": 0.41, "range": "0.28 eV, 50% of their mean size (0.13 eV without RPBE)", "signs": "agree"}, "rates": {"about": "By transition-state theory, at kT/h over the highest in free energy of the top and the two sides, with no tunnelling, diffusion or count of equivalent paths. Where two fragments meet, a constant is per site, and is to be multiplied by both coverages. The adsorbate's atoms vibrate harmonically on a rigid slab, with imaginary modes and those under 50 cm⁻¹ raised to that, which understates the entropy of what is loosely bound.", "°C": [200, 300, 400], "forward": {"rev-vdW-DF2_zero_point_change_to_the_top_eV": 0.0, "rev-vdW-DF2_prefactor_over_the_top_at_300_°C_per_s": "2.4e+12", "log10_rate_constant_per_s": {"rev-vdW-DF2": [6.1, 7.2, 8.0], "r²SCAN+rVV10": [5.0, 6.3, 7.2], "optB88-vdW": [6.3, 7.4, 8.1], "RPBE": [7.5, 8.4, 9.0], "range": [2.5, 2.1, 1.8], "range_without_RPBE": [1.3, 1.1, 0.9]}}, "backward": {"rev-vdW-DF2_zero_point_change_to_the_top_eV": -0.01, "rev-vdW-DF2_prefactor_over_the_top_at_300_°C_per_s": "1.7e+12", "log10_rate_constant_per_s": {"rev-vdW-DF2": [12.1, 12.2, 12.2], "r²SCAN+rVV10": [12.2, 12.2, 12.2], "optB88-vdW": [12.2, 12.2, 12.2], "RPBE": [11.8, 11.9, 11.9], "range": [0.4, 0.3, 0.3], "range_without_RPBE": [0.1, 0.0, 0.0]}}}, "in_rev-vdW-DF2": {"apart": {"MoOI*": "Mo to 3 Mo and 2 Si; I to 1 Mo; O to 1 Mo and 1 Si", "MoO*": "Mo to 3 Mo and 3 Si; O to 1 Si", "I*": "I to 1 Mo and 1 Si"}, "along_the_path": {"before": {"eV_against_the_top_on_the_structures_mesh": -0.45, "parting_Mo1–I2_Å": 2.9, "bonded": "Mo to 3 Mo and 3 Si; I to 1 Mo and 1 Si; O to 1 Si"}, "top": {"eV_against_the_top_on_the_structures_mesh": 0.0, "parting_Mo1–I2_Å": 4.12, "bonded": "Mo to 3 Mo and 3 Si; I to 1 Mo and 1 Si; O to 1 Si"}, "after": {"eV_against_the_top_on_the_structures_mesh": 0.0, "parting_Mo1–I2_Å": 4.33, "bonded": "Mo to 3 Mo and 3 Si; I to 1 Mo and 1 Si; O to 1 Si"}}, "at_the_top": {"bonds_to_the_slab_Å": {"Mo1–Mo(s)": [2.45, 2.79, 2.88], "Mo1–Si(s)": [2.54, 2.73, 2.79], "I2–Si(s)": [2.91], "I2–Mo(s)": [2.92], "O3–Si(s)": [1.72]}, "own_bonds_Å": {"Mo1–O3": 1.92}, "bader_charge_e": -1.04, "bader_charges_e": {"Mo1": 0.63, "I2": -0.38, "O3": -1.29}, "work_function_eV": {"clean": 4.7, "with_it": 4.98}, "d_band_centre_of_the_bonded_atoms_when_clean_eV": -0.34, "largest_move_of_a_slab_atom_Å": 0.21, "wavenumbers_cm-1": "24i 39 95 101 148 177 214 471 591", "structure_Å": "Mo1 0.00 0.00 0.88; I2 -1.17 3.71 2.25; O3 1.09 -1.39 1.64; Mo(s) -0.70 1.28 -1.60; Mo(s) 1.32 -0.17 -1.56; Mo(s) -1.17 -1.48 -0.68; Si(s) 1.33 2.00 0.07; Si(s) -2.64 0.51 0.12; Si(s) 1.29 -2.31 0.20; Mo(s) -0.30 3.94 -0.53; Si(s) -2.67 4.85 0.04"}}, "run_times": ["a search for a fragment's poses with the learned potential PET-MAD (75 atoms): 508 s on 16 vCPUs (Intel Xeon).", "a search for a step's saddles with the learned potential PET-MAD (75 atoms): 684 s on 16 vCPUs (Intel Xeon).", "rev-vdW-DF2 search for a saddle and its ends in our DFT code, with the learned potential PET-MAD choosing the steps, 2 runs (75 atoms): 278 to 726 s each on 16 vCPUs (AMD EPYC).", "rev-vdW-DF2 relaxation of a slab in our DFT code (72 atoms): 31 s on 16 vCPUs (AMD EPYC).", "rev-vdW-DF2 single point on a slab in our DFT code, with a search for lower electronic states, 3 runs (72 to 75 atoms): 19 to 266 s each on 16 vCPUs (AMD EPYC).", "r²SCAN+rVV10 single point on a slab in our DFT code, with a search for lower electronic states, 2 runs (72 to 75 atoms): 95 to 174 s each on 16 vCPUs (AMD EPYC).", "optB88-vdW single point on a slab in our DFT code, with a search for lower electronic states, 2 runs (72 to 75 atoms): 30 to 56 s each on 16 vCPUs (AMD EPYC).", "RPBE single point on a slab in our DFT code, with a search for lower electronic states, 2 runs (72 to 75 atoms): 39 s each on 16 vCPUs (AMD EPYC).", "searches for saddles and their ends with a learned potential, and not DFT (75 atoms): 21 s on one shared H100.", "rev-vdW-DF2 force constants of an adsorbate by finite differences in our DFT code (75 atoms): 900 s on 16 vCPUs (Intel Xeon)."]}